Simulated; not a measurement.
{"formula": "Rb2CaSe2", "space_group": "Ibam", "property": "spin–orbit splittings at the band edges", "method": {"name": "r²SCAN with spin–orbit coupling", "program": "dft", "known_error": "In our tests on 11 semiconductors with no atom heavier than tellurium, r²SCAN's split-off energies were typically 5% under the measured ones (in Carrier and Wei, arXiv:cond-mat/0403409), while its gaps are usually too narrow, and its spin splittings have had only one test against measurement (Sakano et al., arXiv:1205.3005)."}, "notes": ["The bands, and so the gap, were made self-consistent with spin–orbit coupling, with no atom moved.", "The crystal has an inversion, which with time reversal keeps every level twofold, so no band's spins are split.", "Coordinates of k are in the reciprocal axes of the conventional cell.", "The remaining notes are on the crystal's structure and ground state.", "The gap in r²SCAN+rVV10 is typically 20 to 30% too narrow, by our tests."], "structure": {"cell": {"a": 7.784, "b": 13.549, "c": 7.149}, "sites": [["Rb", "8j", 0.1417, 0.352, 0], ["Ca", "4a", 0, 0, 0.25], ["Se", "8j", 0.21, 0.1059, 0]], "relaxed_in": "r²SCAN+rVV10", "starting_structure": "a calculated one from the Alexandria database"}, "values": {"r²SCAN_gap_without_the_coupling_eV": 2.76, "r²SCAN_gap_with_the_coupling_eV": 2.74, "valence_top_at": "zone-boundary point k = (0, 1, 0)", "conduction_bottom_at": "Γ", "valence_spin_splitting_meV": 0, "valence_spin_splitting_coefficient_α_eV_Å": 0, "conduction_spin_splitting_meV": 0, "conduction_spin_splitting_coefficient_α_eV_Å": 0}, "ground_state": {"method": "r²SCAN+rVV10", "program": "dft", "energy_above_hull_meV_per_atom": 77, "magnetic_order": "none"}, "notes_on_the_results": {"notes": ["Without the coupling, neither edge is a threefold level that lies clear of the other bands, so no split-off energy is given."]}, "run_times": {"this_property": ["r²SCAN single point, 2 runs (10 atoms): 12 s (32 k-points) and 22 s (135 k-points) on 4 vCPUs (Intel Xeon).", "r²SCAN single point with band energies (10 atoms, 32 k-points, bands at 61 k-points): 12 s on 16 vCPUs (Intel Xeon).", "r²SCAN single point with band energies (10 atoms, 32 k-points, bands at 16 k-points): 16 s on 4 vCPUs (Intel Xeon).", "r²SCAN+SOC single point with band energies (10 atoms, 32 k-points, with a search for the band edges over many further k-points): 10 s on 16 vCPUs (AMD EPYC).", "Together these used 9.2 vCPU-minutes."]}}